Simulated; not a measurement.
{"material": "amorphous SiO₂/largely crystalline HfO₂ with an oxide layer of 50% Dy and 50% Lu", "family": "dipole layers between amorphous silica and largely crystalline hafnia", "design": {"dopant": "Lu", "codopant": "Dy", "share": 50}, "added_cations_1e14_per_cm2": {"Dy": 3.63, "Lu": 3.63}, "method": "Learned potentials made this structure. NEP89 quenched the two films, and PET-MAD relaxed them, and then, with every mass set to 25 u, melted the middle of the stack at 5000 K, held it at 3200 K for 4.5 ps, cooled it to 1400 K in 9 ps and then to 100 K, and relaxed it. r²SCAN in our DFT code at 500 eV (PAW, Γ point, dipole correction) then relaxed it for up to 12 steps, towards 0.12 eV/Å. Atoms tagged 0 stayed where the potentials put them, and those tagged 2 moved as one body. The undoped stacks' and crystalline oxides' values were calculated beforehand in our DFT code, with the same PAW files. A threshold shift is the vacuum step of a blank, which is the same stack with a layer of HfO₂, less this stack's. The learned potential is poor for open 4f shells, so it melted Y in place of Dy, and only the DFT relaxation tells the two apart. There Dy is trivalent, with its 4f electrons held in the core, so their levels are left out of the gap.", "check_against_measurements": "This method missed its check: for six elements, differences between mean shifts were 0.32 V off, where 0.25 was allowed and predicting no change gives 0.44. That supports a large change's direction, and not its size. The other quantities are unchecked. Measured with Dy alone, in other stacks: about −0.25 V from a 1 nm cap, of which an unknown share reached the interface (Van Elshocht et al., Journal of Vacuum Science and Technology B 27, 209, 2009). No measured shift was compared for Lu.", "limits": "There is no silicon channel, gate metal or fixed charge, and the layer was put at the interface by hand. The potentials have no explicit long-range electrostatics. PET-MAD's energies favour large dipoles more than r²SCAN's do, so it probably exaggerates differences between layers. The slab's free faces can set its gap. The melt's height is fixed by an assumed volume for each oxide, which the added thickness mostly repeats.", "note": "This is one small glass. Its step scatters from glass to glass by 0.6 to 1.2 V, depending on the layer, so only the mean of many is a prediction. A state's shares are as our DFT code divides it among the atoms, and another division would give other shares.", "caution": "Some of these results are doubtful; see the notes after them.", "zero_of_the_shifts": "The blank only adds HfO₂ to HfO₂, which should shift nothing, yet its vacuum step lies 0.26 ± 0.05 V from that of the stack with no layer, for an unknown cause. So the zero of these shifts is unsure by about that much, and those from the blank were mostly more negative than the measured ones.", "threshold_shift_of_all_cells_V": {"mean": -0.386, "standard_error": 0.072, "cells": 128, "mean_from_the_stack_with_no_layer": -0.121}, "r2SCAN": {"vacuum_step_hafnia_less_silica_eV": -1.536, "slab_gap_eV": 3.925, "highest_filled_state_shares": {"Si": 0.01, "O": 0.93, "Hf": 0.02, "Lu": 0.03, "Dy": 0.01}, "lowest_empty_state_shares": {"Si": 0.0, "O": 0.41, "Hf": 0.59, "Lu": 0.0, "Dy": 0.0}, "threshold_shift_V": -0.081, "largest_force_left_eV_per_angstrom": 0.685, "dopants": {"Dy": {"effective_coordination_number": 4.89, "oxygen_bond_angstrom": 2.226, "share_of_its_oxygens_on_Si": 0.68, "share_of_its_oxygens_on_Hf": 0.37}, "Lu": {"effective_coordination_number": 4.7, "oxygen_bond_angstrom": 2.18, "share_of_its_oxygens_on_Si": 0.69, "share_of_its_oxygens_on_Hf": 0.25}}, "Si_O_Si_bridges": 40, "oxygens_on_one_Si": 17, "O_O_bonds": 0}, "structure_from_the_learned_potentials": {"cell_angstrom": [10.5, 10.5, 29.0], "elements": "Si O Si O O O O O O Si O O O O Si Si O Si O Si O O O O Si O Si Si O O Si O O Si Si Si O O O Si O Si O O O Si Si Si Si O O O O O O O O O O O Si Si O O Si O O Si O O O O Hf O O O O O O O O O O O Hf Hf Hf O Hf O O O O O Hf Hf O O Hf O Hf O O O Hf O O O O Hf Hf O O Hf O O O O Hf Hf O O Hf Hf O O Hf O O Hf O O O Hf Hf O O O Hf O Hf O Hf O O Lu O O Lu O Dy Dy O Dy Lu O O O O O Lu Dy O O", "tags": "11101010110010101110000110000110000010011010110111100110111000100001110011112122211211121222111221212222121122212221211121121112211112211221222211111111111111111111", "positions_angstrom": [[8.443, 0.285, 11.738], [0.806, 0.099, 10.617], [4.141, 9.694, 11.525], [9.895, 1.526, 6.176], [5.709, 4.21, 12.082], [2.95, 8.216, 5.454], [2.991, 9.152, 12.558], [3.954, 6.67, 8.878], [8.093, 4.415, 12.634], [2.547, 4.291, 13.995], [7.539, 0.433, 5.407], [5.524, 9.154, 5.379], [9.453, 1.571, 11.784], [8.316, 4.594, 7.819], [10.104, 10.242, 15.344], [4.426, 3.384, 8.702], [5.267, 10.005, 12.654], [7.267, 4.35, 9.054], [3.142, 3.355, 15.301], [0.412, 2.685, 6.719], [1.203, 8.597, 7.365], [1.874, 0.763, 8.343], [1.94, 2.366, 6.302], [7.245, 5.573, 10.136], [8.188, 5.683, 11.468], [10.326, 4.081, 6.154], [7.068, 9.426, 5.849], [8.041, 10.284, 8.448], [0.317, 2.795, 8.348], [4.831, 8.678, 10.413], [5.781, 1.101, 13.333], [9.375, 7.399, 7.399], [2.1, 6.208, 6.948], [9.219, 7.242, 5.782], [4.06, 9.236, 6.108], [2.875, 1.327, 7.153], [3.171, 4.058, 12.52], [3.12, 4.274, 8.373], [8.546, 5.795, 5.457], [6.642, 4.096, 13.4], [7.211, 0.782, 12.601], [1.636, 7.568, 6.175], [9.057, 9.461, 12.38], [5.764, 4.244, 8.348], [7.815, 3.087, 9.861], [4.409, 3.308, 11.819], [8.265, 1.59, 6.284], [3.942, 8.27, 9.109], [0.383, 6.586, 10.49], [4.294, 3.042, 10.256], [8.057, 0.054, 10.072], [0.289, 7.352, 5.249], [3.415, 0.221, 6.109], [9.704, 5.516, 10.849], [2.474, 8.865, 9.516], [9.588, 9.929, 8.113], [7.867, 6.964, 12.331], [4.588, 1.89, 12.547], [10.472, 1.29, 15.024], [7.849, 1.303, 7.863], [10.303, 8.498, 8.162], [2.657, 5.803, 8.423], [1.456, 5.91, 9.492], [7.112, 9.356, 7.481], [8.732, 4.411, 6.275], [4.313, 8.902, 7.66], [8.168, 8.371, 5.248], [2.133, 10.47, 9.749], [3.478, 0.386, 10.602], [10.317, 7.932, 9.681], [4.19, 2.051, 7.799], [7.878, 3.098, 5.783], [6.097, 1.597, 19.5], [2.879, 5.713, 14.744], [4.189, 0.836, 20.101], [0.741, 3.007, 19.471], [0.755, 4.31, 23.752], [5.239, 1.457, 17.642], [4.257, 4.31, 23.752], [0.756, 9.559, 23.752], [9.508, 1.901, 21.742], [7.456, 3.265, 19.456], [2.869, 4.056, 18.152], [7.757, 9.558, 23.751], [9.479, 6.78, 19.522], [4.02, 10.283, 18.26], [6.211, 8.099, 19.69], [4.258, 9.559, 23.752], [2.211, 5.115, 16.59], [6.007, 9.876, 21.932], [6.005, 1.903, 21.742], [9.508, 9.876, 21.931], [7.598, 5.978, 20.161], [9.362, 1.472, 18.066], [1.27, 8.322, 16.748], [2.506, 8.408, 23.323], [4.253, 7.118, 23.69], [5.979, 9.894, 18.869], [9.508, 3.159, 23.324], [0.077, 10.08, 16.968], [4.257, 5.744, 22.222], [7.759, 4.309, 23.752], [7.759, 7.117, 23.692], [4.258, 1.869, 23.699], [2.726, 6.907, 19.621], [2.506, 4.628, 21.934], [3.85, 8.566, 19.46], [3.092, 9.346, 16.636], [9.508, 4.623, 21.93], [6.007, 3.158, 23.325], [9.508, 8.408, 23.323], [8.254, 8.492, 19.456], [0.757, 7.117, 23.696], [4.258, 0.497, 22.226], [2.501, 7.154, 21.738], [7.975, 0.735, 20.087], [0.758, 1.868, 23.698], [4.835, 3.27, 19.733], [9.459, 5.412, 16.123], [9.35, 2.477, 19.769], [2.509, 1.906, 21.744], [8.625, 9.759, 15.137], [9.569, 10.052, 18.908], [2.507, 3.16, 23.327], [0.834, 6.063, 20.102], [0.339, 0.373, 20.075], [2.819, 2.64, 19.568], [6.008, 4.626, 21.934], [6.008, 7.152, 21.74], [6.042, 4.819, 19.163], [2.517, 1.216, 18.175], [9.053, 5.601, 18.031], [5.995, 6.863, 18.234], [7.758, 0.494, 22.225], [0.756, 5.746, 22.222], [8.131, 6.794, 15.461], [0.973, 4.011, 13.825], [7.757, 1.867, 23.694], [0.758, 0.496, 22.225], [0.626, 6.621, 15.999], [7.759, 5.743, 22.223], [9.51, 7.151, 21.74], [6.007, 8.409, 23.322], [2.508, 9.88, 21.935], [5.186, 0.706, 14.832], [9.533, 2.003, 9.671], [4.322, 5.857, 20.099], [0.542, 4.09, 16.642], [5.202, 2.823, 15.895], [0.779, 9.212, 14.756], [0.765, 9.113, 12.34], [4.099, 9.317, 14.558], [5.964, 4.894, 14.603], [9.696, 2.926, 13.649], [6.173, 6.354, 16.089], [5.831, 4.424, 17.254], [8.688, 3.88, 15.242], [0.967, 7.126, 11.86], [5.71, 8.038, 14.881], [6.533, 2.57, 14.033], [7.663, 8.284, 13.934], [0.762, 2.019, 17.076], [0.244, 8.23, 18.589], [2.558, 6.866, 17.629]]}, "structure_after_r2SCAN": {"cell_angstrom": [10.5, 10.5, 29.0], "elements": "Si O Si O O O O O O Si O O O O Si Si O Si O Si O O O O Si O Si Si O O Si O O Si Si Si O O O Si O Si O O O Si Si Si Si O O O O O O O O O O O Si Si O O Si O O Si O O O O Hf O O O O O O O O O O O Hf Hf Hf O Hf O O O O O Hf Hf O O Hf O Hf O O O Hf O O O O Hf Hf O O Hf O O O O Hf Hf O O Hf Hf O O Hf O O Hf O O O Hf Hf O O O Hf O Hf O Hf O O Lu O O Lu O Dy Dy O Dy Lu O O O O O Lu Dy O O", "tags": "11101010110010101110000110000110000010011010110111100110111000100001110011112122211211121222111221212222121122212221211121121112211112211221222211111111111111111111", "positions_angstrom": [[8.6, 0.323, 11.704], [0.937, 0.109, 10.694], [4.292, 9.755, 11.441], [9.895, 1.526, 6.176], [5.444, 4.46, 12.011], [2.95, 8.216, 5.454], [3.196, 9.19, 12.514], [3.954, 6.67, 8.878], [7.946, 4.716, 12.503], [2.375, 4.096, 13.932], [7.539, 0.433, 5.407], [5.524, 9.154, 5.379], [9.471, 1.689, 11.668], [8.316, 4.594, 7.819], [10.245, 10.432, 15.179], [4.426, 3.384, 8.702], [5.441, 10.169, 12.516], [7.226, 4.449, 9.033], [2.951, 3.013, 15.083], [0.412, 2.685, 6.719], [1.203, 8.597, 7.365], [1.874, 0.763, 8.343], [1.94, 2.366, 6.302], [7.191, 5.757, 9.996], [8.126, 5.933, 11.32], [10.326, 4.081, 6.154], [7.068, 9.426, 5.849], [8.041, 10.284, 8.448], [0.317, 2.795, 8.348], [4.935, 8.699, 10.348], [5.988, 1.239, 13.248], [9.375, 7.399, 7.399], [2.1, 6.208, 6.948], [9.219, 7.242, 5.782], [4.06, 9.236, 6.108], [2.875, 1.327, 7.153], [2.924, 3.815, 12.43], [3.12, 4.274, 8.373], [8.546, 5.795, 5.457], [6.512, 4.34, 13.211], [7.49, 0.701, 12.816], [1.636, 7.568, 6.175], [9.299, 9.544, 12.324], [5.764, 4.244, 8.348], [7.697, 3.218, 9.93], [4.306, 3.34, 11.77], [8.265, 1.59, 6.284], [3.975, 8.268, 9.104], [0.404, 6.61, 10.474], [4.272, 3.012, 10.228], [8.046, 0.084, 10.082], [0.289, 7.352, 5.249], [3.415, 0.221, 6.109], [9.642, 5.624, 10.777], [2.522, 8.875, 9.551], [9.588, 9.929, 8.113], [7.808, 7.27, 12.078], [4.762, 1.979, 12.474], [10.491, 1.468, 14.747], [7.849, 1.303, 7.863], [10.303, 8.498, 8.162], [2.657, 5.803, 8.423], [1.444, 5.895, 9.475], [7.112, 9.356, 7.481], [8.732, 4.411, 6.275], [4.313, 8.902, 7.66], [8.168, 8.371, 5.248], [2.199, 10.499, 9.75], [3.597, 0.418, 10.517], [10.365, 7.974, 9.689], [4.19, 2.051, 7.799], [7.878, 3.098, 5.783], [6.391, 1.966, 19.287], [2.965, 5.47, 14.622], [4.459, 1.198, 19.885], [1.096, 3.467, 19.431], [1.036, 4.705, 23.524], [5.464, 1.806, 17.463], [4.538, 4.705, 23.524], [1.038, 9.954, 23.525], [9.79, 2.296, 21.515], [7.757, 3.621, 19.238], [3.21, 4.258, 17.775], [8.038, 9.953, 23.524], [9.742, 7.174, 19.287], [4.273, 10.635, 18.077], [6.508, 8.45, 19.445], [4.539, 9.953, 23.524], [2.332, 5.463, 16.471], [6.289, 10.271, 21.705], [6.286, 2.298, 21.515], [9.789, 10.27, 21.704], [7.882, 6.365, 19.946], [9.763, 1.873, 17.83], [1.491, 8.647, 16.597], [2.787, 8.803, 23.095], [4.535, 7.513, 23.462], [6.252, 10.25, 18.644], [9.789, 3.554, 23.097], [0.325, 10.407, 16.764], [4.538, 6.138, 21.994], [8.04, 4.704, 23.525], [8.04, 7.512, 23.465], [4.54, 2.264, 23.471], [2.996, 7.309, 19.427], [2.788, 5.023, 21.706], [4.124, 8.939, 19.268], [3.292, 9.665, 16.483], [9.789, 5.018, 21.702], [6.288, 3.553, 23.098], [9.789, 8.803, 23.096], [8.527, 8.877, 19.217], [1.038, 7.512, 23.469], [4.54, 0.891, 21.999], [2.782, 7.549, 21.511], [8.278, 1.108, 19.844], [1.039, 2.263, 23.47], [5.104, 3.628, 19.541], [9.672, 5.653, 15.87], [9.726, 2.864, 19.515], [2.79, 2.301, 21.516], [8.791, 9.837, 15.139], [9.855, 10.466, 18.703], [2.788, 3.555, 23.099], [1.098, 6.452, 19.87], [0.614, 0.809, 19.873], [3.075, 2.966, 19.326], [6.29, 5.021, 21.706], [6.289, 7.546, 21.513], [6.322, 5.147, 18.968], [2.729, 1.517, 17.964], [9.23, 6.118, 17.727], [6.265, 7.194, 18.008], [8.04, 0.888, 21.997], [1.038, 6.14, 21.995], [8.335, 6.951, 15.083], [0.762, 4.109, 13.842], [8.038, 2.262, 23.467], [1.04, 0.891, 21.998], [0.855, 6.933, 15.837], [8.04, 6.138, 21.995], [9.792, 7.546, 21.513], [6.288, 8.804, 23.094], [2.789, 10.275, 21.707], [5.422, 0.904, 14.756], [9.403, 2.151, 9.603], [4.573, 6.226, 19.871], [0.694, 4.4, 16.643], [5.216, 3.092, 15.766], [0.958, 9.439, 14.606], [0.969, 9.093, 12.3], [4.276, 9.552, 14.463], [5.901, 5.044, 14.5], [9.437, 3.04, 13.573], [6.442, 6.549, 15.913], [6.078, 4.678, 17.093], [8.724, 4.09, 15.259], [1.03, 7.073, 11.851], [5.848, 8.227, 14.763], [6.694, 2.801, 13.769], [7.767, 8.556, 13.743], [1.146, 2.291, 16.57], [0.55, 8.633, 18.447], [2.816, 7.196, 17.439]]}, "notes_on_the_results": {"known_limit": "Where our DFT code holds a lanthanide's 4f shell in the core, it uses pslibrary's PAW files with an added f projector. That projector was set by agreement with VASP, so a repeat in VASP isn't wholly independent. "}, "run_times": ["melt and quench of 2 cells with the learned potential PET-MAD, 64 runs (164 atoms): 3,044 to 5,144 s each on 4 vCPUs (AMD EPYC).", "r²SCAN relaxation in our DFT code, 128 runs (164 atoms): 127 to 1,263 s each on 16 vCPUs (AMD EPYC, Intel Xeon).", "HSE06 single point in our DFT code, 4 runs (164 atoms): 567 to 900 s each on 16 vCPUs (AMD EPYC)."]}